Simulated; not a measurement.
{"formula": "Ba5Nd8Mn4O21", "space_group": "I4/m", "property": "effective masses", "method": {"name": "r²SCAN+U without spin–orbit coupling or phonons, as the bare bands' conductivity masses, averaged over each edge's carriers at 300 K", "program": "Our DFT code and BoltzTraP2 26.3.1"}, "notes": ["A carrier's mass is the harmonic mean over directions.", "The distance to the next band is the least at one k-point, among the states within 0.1 eV of the edge.", "The masses are averaged over magnetic domains.", "Real 4f levels, which are left out, can lie within the gap, and then take the place of a band edge.", "The moments are held in their order, which a real crystal may have lost at 300 K. Another order, even of nearly the same energy, can halve or double a heavy mass.", "These masses can depend strongly on the U, and with the same U two codes differed by a quarter in one of our tests. Real carriers in such a crystal may hop as small polarons, which are left out.", "The remaining notes are on the crystal's structure and ground state.", "Nd is calculated as trivalent, with its 4f electrons held in the core, so their moment and levels are left out. Its PAW file is pslibrary's, regenerated with an added f projector that was set by agreement with VASP.", "In our tests on oxides of divalent Mn or Ni, the gap in r²SCAN with a U was mostly too narrow, by up to 1.8 eV.", "r²SCAN+U can choose the wrong magnetic order, or give one to a crystal that really has none."], "caution": "Some of these results are doubtful; see the notes after them.", "values": {"electron_mass_mₑ": 2.3, "electron_masses_by_direction_mₑ": {"in the ab plane": 4.6, "along c": 1.2}, "electron_density_of_states_mass_mₑ": 2.3, "effective_density_of_conduction_states_at_300_K_per_cm3": 9e+19, "distance_to_the_next_conduction_band_of_its_spin_eV": 0.3, "hole_mass_mₑ": 18, "hole_masses_by_direction_mₑ": {"in the ab plane": 22, "along c": 13}, "hole_density_of_states_mass_mₑ": 14, "effective_density_of_valence_states_at_300_K_per_cm3": 1.2e+21, "distance_to_the_next_valence_band_of_its_spin_eV": 0.0}, "structure": {"cell": {"a": 14.272, "c": 5.908}, "sites": [["Ba", "2a", 0, 0, 0], ["Ba", "8h", 0.1357, 0.469, 0], ["Nd", "8h", 0.1681, 0.7531, 0], ["Nd", "8h", 0.3562, 0.5887, 0], ["Mn", "8h", 0.0405, 0.253, 0], ["O", "2b", 0, 0, 0.5], ["O", "8h", 0.0316, 0.6229, 0], ["O", "16i", 0.0458, 0.8207, 0.2469], ["O", "16i", 0.1469, 0.2608, 0.2448]], "relaxed_in": "r²SCAN+U (U = 1.7 eV on Mn)", "starting_structure": "a measured one from the Crystallography Open Database"}, "ground_state": {"method": "r²SCAN+U", "program": "our DFT code", "energy_above_hull_meV_per_atom": 0, "magnetic_order_without_4f_moments": "antiferromagnetic"}, "notes_on_the_results": {"notes": ["The magnetic cell is twice as large as the crystal's primitive cell. That folds the bands, so the next band can be the same one, brought from another wavevector.", "The remaining notes are on the crystal's structure and ground state.", "The lowest calculated mixture of competing phases rests on the fitted energy of Mn, with which that metal's compounds are usually off by 0.1 eV for each of its atoms, and seldom by over 0.3. Alloys and other metal-rich compounds of Mn are left out in r²SCAN+U, and one of them might lower the mixture."], "on_the_method": {"known_error": "We have no test on magnets or on bands as narrow as its holes', whose masses depend strongly on the functional and the U, and whose real carriers often hop as small polarons."}}, "run_times": {"this_property": ["Our DFT code, r²SCAN+U single point with band energies, 11 runs (76 atoms, 48 k-points, spin-polarised): from 2.9 min (bands at 1 k-point) to 10 min (bands at 160 k-points) on 16 vCPUs (AMD EPYC), summing to 79 min.", "BoltzTraP2, band interpolation and Boltzmann transport (76 atoms, 16 bands, 507 irreducible k-points): 16 s on 4 vCPUs (AMD EPYC).", "Together these used 21 vCPU-hours."]}}